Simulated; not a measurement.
{"material": "amorphous Sr₄₀Al₃₀Si₃₀ oxide", "nominal_atomic_percent": {"Al": 12.24, "O": 59.18, "Si": 12.24, "Sr": 16.33}, "how_its_cells_were_made": "The learned potential PET-MAD-S 1.6 cooled 6 melts of about 98 atoms (starting temperature 3500 to 4200 K) at 78 to 93 K/ps, with its pressure corrected to DFT's, to 45% of their starting temperature, and then to 300 K in a few ps. VASP, in r²SCAN+rVV10 without spin, then relaxed each glass's atoms and volume at 0 K. Springs kept the hot anions from pairing. So fast a quench leaves more disorder than a real glass has, and the composition may really crystallise or unmix.", "cell": "Number 2 of 6. One cell's values scatter about the glass's.", "atoms_in_the_cell": {"Al": 12, "O": 58, "Si": 12, "Sr": 16}, "structure": {"method": "A learned potential's quench, last relaxed in r²SCAN+rVV10 by our DFT code.", "cubic_cell_side_angstrom": 11.331, "positions_angstrom": {"Al": [[9.99, 7.05, 8.61], [1.11, 6.69, 10.61], [9.31, 6.03, 11.02], [3.92, 4.46, 4.01], [3.18, 8.52, 8.83], [9.23, 3.53, 0.49], [7.83, 7.42, 2.31], [8.38, 6.98, 5.19], [6.18, 10.66, 8.85], [4.68, 3.04, 6.36], [10.08, 4.92, 6.41], [7.62, 3.13, 6.17]], "O": [[4.81, 1.88, 4.92], [4.8, 11.2, 7.99], [9.7, 1.39, 8.0], [1.22, 10.54, 8.89], [10.83, 6.37, 10.1], [2.85, 3.09, 3.68], [10.62, 8.7, 8.43], [6.6, 8.54, 1.91], [10.3, 4.83, 0.89], [3.83, 9.3, 10.25], [6.47, 8.91, 6.09], [10.15, 1.96, 0.38], [6.2, 3.15, 7.19], [0.74, 4.88, 3.73], [3.64, 0.42, 11.19], [3.05, 8.91, 7.12], [4.22, 6.36, 0.25], [8.64, 8.05, 3.78], [4.56, 9.91, 1.42], [0.21, 0.9, 6.22], [2.2, 2.27, 0.79], [8.47, 11.25, 1.45], [2.27, 5.41, 10.08], [8.05, 1.41, 5.96], [4.35, 4.6, 5.66], [8.23, 2.63, 1.65], [3.95, 1.09, 2.49], [1.09, 7.56, 3.98], [8.88, 7.3, 0.92], [7.35, 0.61, 8.52], [6.26, 10.75, 3.47], [10.87, 6.07, 7.46], [10.93, 9.83, 10.84], [9.66, 5.83, 4.98], [0.79, 2.22, 8.53], [2.55, 0.56, 4.72], [1.18, 6.79, 0.98], [6.78, 6.14, 5.03], [4.93, 4.64, 9.73], [8.57, 4.3, 7.03], [10.06, 1.18, 3.04], [7.43, 3.6, 4.47], [1.52, 8.12, 9.61], [2.0, 6.07, 5.92], [8.19, 4.53, 10.79], [11.04, 3.41, 6.46], [8.61, 7.69, 6.83], [4.01, 6.93, 8.83], [4.98, 2.54, 0.63], [8.52, 6.87, 9.55], [6.02, 10.73, 10.61], [3.11, 5.92, 3.51], [7.17, 9.22, 8.62], [8.63, 10.39, 6.75], [4.58, 8.73, 3.74], [5.44, 4.44, 3.15], [7.55, 5.7, 2.61], [3.48, 2.61, 7.51]], "Si": [[5.56, 9.5, 2.71], [6.83, 4.97, 3.89], [9.28, 1.3, 1.64], [8.43, 0.61, 7.33], [1.66, 6.08, 4.34], [7.7, 9.03, 7.11], [4.54, 10.37, 11.18], [3.47, 1.6, 3.98], [3.66, 1.67, 0.95], [3.9, 5.85, 10.08], [11.08, 1.96, 7.33], [0.34, 9.36, 9.5]], "Sr": [[6.01, 4.75, 0.71], [1.81, 4.42, 7.78], [3.04, 7.85, 1.91], [4.8, 10.53, 5.6], [0.77, 8.15, 6.41], [5.14, 2.15, 9.28], [8.68, 10.61, 4.01], [8.44, 9.45, 11.01], [2.4, 0.43, 7.3], [10.58, 6.56, 2.69], [7.01, 5.34, 8.53], [0.41, 2.31, 4.3], [4.45, 7.15, 5.83], [1.45, 4.43, 1.37], [0.72, 0.9, 10.61], [6.37, 1.79, 2.84]]}}, "density": {"method": "The volume that VASP's r²SCAN+rVV10 gave after the learned potential's quench.", "known_error": "It was 4% from the measured density (root mean square) in 45 oxide glasses and dense films.", "g_per_cm3": 3.41}, "thermal_conductivity": {"method": "Calculated by the harmonic theory of Allen and Feldman, in r²SCAN+rVV10 without spin, by our plane-wave PAW DFT code. That relaxed the cell's atoms again at its volume, to 0.003 eV/Å, and found its force constants by perturbation theory, at 500 eV and Γ. They were interpolated to 4×4×4 wavevectors, with the long-ranged forces of the Born charges. A mode's diffusivity sums its couplings to the others by the heat flux, and we gave that sum's delta function a Gaussian's standard deviation of 1.2 meV, which is four spacings of the lower half of the modes. The modes have Bose–Einstein statistics, and the structure is frozen at every temperature. Anharmonicity, the long free paths of sound waves, any electrons' heat and a film's interfaces are left out.", "known_error": "It usually reads low, and it failed its check on films. For about 55 bulk oxide glasses at room temperature, it gave a median 0.8 of the measured value, and 0.65 to 1.1 for eight in ten. About a quarter of those were measured as diffusivities, which we multiplied by our own heat capacities. For 19 oxide and nitride films the median was 0.8 too, but that range was 0.5 to 1.6, and it predicted the changes between one laboratory's films no better than assuming none. In–Zn and In–Ga–Zn oxides read 0.45 to 0.75, and no oxide of Hf or Zr could be checked. Other temperatures are nearly unchecked, and the cold values can be much lower still, as Si₃N₄'s was at 100 K.", "at_300_k_w_per_m_k": 0.608, "along_x_y_and_z_at_300_k_w_per_m_k": [0.601, 0.624, 0.599], "by_temperature_w_per_m_k": {"100 K": 0.352, "150 K": 0.456, "200 K": 0.524, "250 K": 0.572, "300 K": 0.608, "400 K": 0.654, "500 K": 0.682, "600 K": 0.7}}, "dielectric_response": {"method": "Perturbation theory in r²SCAN+rVV10 by our DFT code, on a shifted 2×2×2 mesh, with the ions' part from the harmonic modes at Γ. One soft mode can dominate that part in a cell.", "known_error": "These weren't themselves checked against measurements. In 356 oxide cells both constants were a median 2% above those of a method in VASP, whose static constant erred by about 25% against measured oxides. That one was 1.6 to 1.8 times too high for five of nine films with much La or Zr, and only 0.4 to 0.6 of the four highest measured constants, those of Nb₂O₅, SrTa₂O₆, LaLuO₃ and a bismuth borate.", "electronic_dielectric_constant": 2.64, "static_dielectric_constant": 8.25, "mean_born_charges_e": {"Al": 2.53, "O": -1.79, "Si": 2.91, "Sr": 2.4}}, "run_times": ["r²SCAN+rVV10 relaxation, perturbation theory with a field and Allen–Feldman sums in our DFT code (98 atoms): 407 s on 16 vCPUs (AMD EPYC)."]}